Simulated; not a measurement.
{"formula": "Li4MnSbO6", "space_group": "C2", "property": "refractive index and optical absorption", "method": {"name": "r²SCAN+U by independent particles, moved to HSE06's gap, without excitons, local fields, phonons or spin–orbit coupling", "program": "dft", "known_error": "We have no test on magnets, and in our tests on 54 other crystals with direct gaps over 1.2 eV, it missed the refractive index measured below the gap by 3% on average."}, "notes": ["The onsets share the error of HSE06's gap. In our tests on 44 magnetic insulators of 3d metals, HSE06 missed the measured gap, mostly an edge of absorption, by 0.7 eV on average, and was usually too wide.", "The remaining notes are on the crystal's structure and ground state.", "In our tests on oxides, the gap in r²SCAN with a U missed measured ones by 0.5 eV on average, and was about as often too wide as too narrow.", "r²SCAN+U can choose the wrong magnetic order, or give one to a crystal that really has none."], "caution": "Some of these results are doubtful; see the notes after them.", "values": {"refractive_index_at_long_wavelengths": 1.88, "electronic_permittivity": 3.52, "refractive_index_at_589_nm": 1.92, "refractive_index_at_589_nm_by_polarisation": {"at 35° from c": 1.85, "nearly perpendicular to the ac plane": 1.89, "at 17° from a": 2.0}, "birefringence_at_long_wavelengths": 0.133, "birefringence_at_589_nm": 0.151, "abbe_number": 26, "onset_of_direct_absorption_at_1_per_μm_eV": 2.9, "onset_above_band_gap_eV": 0.08, "onset_of_direct_absorption_at_10_per_μm_eV": 4.68, "direct_absorption_at_589_nm_per_μm": 0, "efficiency_of_an_ideal_solar_cell_0.5_μm_thick_by_direct_absorption_percent": 2.4}, "structure": {"cell": {"a": 5.094, "b": 9.048, "c": 5.096, "beta": 108.11}, "sites": [["Li", "2a", 0, 0, 0], ["Li", "2a", 0, 0.3141, 0], ["Li", "2a", 0, 0.6567, 0], ["Li", "2b", 0, 0.1589, 0.5], ["Mn", "2b", 0, 0.8276, 0.5], ["Sb", "2b", 0, 0.4952, 0.5], ["O", "4c", 0.2295, 0.6516, 0.7359], ["O", "4c", 0.237, 0.4841, 0.2608], ["O", "4c", 0.2446, 0.8362, 0.2804]], "relaxed_in": "r²SCAN+U (U = 1.7 eV on Mn)", "starting_structure": "a calculated one from the Open Quantum Materials Database"}, "ground_state": {"method": "r²SCAN+U", "program": "dft", "energy_above_hull_meV_per_atom": 8, "magnetic_order": "antiferromagnetic"}, "notes_on_the_results": {"notes": ["Every transition is moved up by 1.48 eV, which makes the least direct gap 2.90 eV, as in HSE06. The band gap in HSE06 is 2.82 eV, and without phonons nothing is absorbed between the two.", "The transition across r²SCAN+U's least direct gap is weak: its Kane energy 2|p|²/m is 0.01 eV, as a mean over polarisations. No transition at that point up to 3.0 eV higher has a mean Kane energy of 1 eV.", "Some polarisation reaches 1 per μm at 2.90 eV, and at 3.03 eV all of them do, a spread of 0.14 eV. The first polarisation lies at 34° from a and the last at 26° from c, 80° apart.", "Up to 10 eV, the mean ε₂, smoothed by 0.1 eV, has peaks of 2.1 at 5.0 eV, 2.3 at 6.6 eV and 3.3 at 8.2 eV.", "Sunlight (AM1.5G) offers 2.9 mA/cm² above the band gap of 2.82 eV, of which a film 500 nm thick on a mirror, with no reflection at its front, absorbs 1.0 by direct transitions. With only the radiative loss of a perfect absorber with that gap, a film's efficiency would be 2.4%. That is as uncertain as the absorption near the edge.", "The shift exceeds the gap that it corrects, so the strength of the absorption near the edge is uncertain. Where that absorption is strong, the index is uncertain too, even at long wavelengths. In a magnet one shift for all transitions is crude, and those within an ion's own shell, which colour many such crystals, are missing. If p, d or f levels of Sb form a band edge, spin–orbit coupling mixes them, which can brighten a weak or forbidden transition, though not one that parity forbids, and can shrink the spread between polarisations."]}, "run_times": {"this_property": ["HSE06 single point with band energies (24 atoms, 32 k-points, bands at 5 k-points, spin-polarised): 74 s on 16 vCPUs (AMD EPYC).", "r²SCAN+U single point with independent-particle optics (24 atoms, 180 k-points, 90-point k-mesh for the optics, 145 bands, k·p interpolation between the k-points, spin-polarised): 1.7 min on 16 vCPUs (AMD EPYC).", "r²SCAN+U single point with independent-particle optics (24 atoms, 180 k-points, 1 k-point for the optics, 39 empty bands, spin-polarised): 93 s on 16 vCPUs (AMD EPYC).", "Together these used 71 vCPU-minutes."]}}